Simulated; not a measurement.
{"formula": "RbKS", "space_group": "Pnma", "property": "point defect", "of": {"defect": "Sr on K's site"}, "method": {"name": "HSE06 supercell at one k-point, with the atoms held where r²SCAN+rVV10 left them after a search in PBEsol, and corrected for its size", "program": "VASP 6.6.1, with our DFT code for the band gap and the permittivities, and pydefect 0.10.1 for the correction"}, "notes": ["Charges from +1 to −1 were calculated, in a supercell of 48 atoms whose images lie 12.4 Å apart. There, at one mean-value k-point, away from Γ, VASP relaxed ten defect structures with PBEsol, and then, with r²SCAN+rVV10, the best at each charge that the defect held. A relaxation stops, often at its first step in the second functional, once it is predicted to gain under 4 meV more in the first or 8 meV in the second, and that gain is counted. One that runs out of steps may have up to 50 meV left. The size correction (after Kumagai and Oba) uses a static permittivity of 7.3 to 8.0 by axis.", "Only the nearest neighbours are listed, so longer bonds may be left out.", "The remaining notes are on the crystal's structure and ground state.", "The gap in r²SCAN+rVV10 is typically 20 to 30% too narrow, by our tests."], "caution": "Some of these results are doubtful; see the notes after them.", "values": {"host_band_gap_eV": 3.41, "stable_charges": [1, 0], "transition_levels": [{"charges": "+1/0", "above_valence_band_eV": 3.33, "below_conduction_band_eV": 0.07, "kind": "shallow donor"}]}, "structure": {"cell": {"a": 8.135, "b": 4.977, "c": 9.38}, "sites": [["Rb", "4c", 0.0209, 0.25, 0.1821], ["K", "4c", 0.1502, 0.25, 0.576], ["S", "4c", 0.2635, 0.25, 0.8923]], "relaxed_in": "r²SCAN+rVV10", "starting_structure": "a calculated one from the Materials Project"}, "ground_state": {"method": "r²SCAN+rVV10", "program": "our DFT code", "energy_above_hull_meV_per_atom": 0, "magnetic_order": "none"}, "notes_on_the_results": {"notes": ["VASP then ran HSE06 on two of the defect's structures and on the perfect cell, with the atoms held. Those are the states that were stable in r²SCAN or might become so, and the hybrid hasn't tested any other charge. The valence-band top is the perfect cell's highest level, moved by r²SCAN's step from its k-point to the true top, and the gap of 3.4 eV is HSE06's by our DFT code.", "As the Fermi level rises through the gap, the defect's charge goes from +1 to 0. (+1/0) is shallow: no deeper state of its electron was found, and a hydrogen-like model with a calculated band mass of 0.32 free-electron masses binds it by roughly 0.075 eV. No negative state was found to be stable in the gap.", "Counting from the valence-band top, the study from r²SCAN+rVV10's energies, in the same gap, has (+1/0) shallow, about 0.075 eV from the conduction-band bottom by a hydrogen-like model.", "At a charge of +1, it has 4 S at 2.91 Å, 4 Rb at 3.75 to 3.93 Å and 2 K at 3.84 Å, where K had 4 S at 3.11 to 3.16 Å, 4 Rb at 3.64 to 3.79 Å and 2 K at 3.77 Å.", "In HSE06 some of the charge is in a band at a charge of 0, so that state is left out.", "At a charge of −1 the extra electrons spread widely from each of the search's usual starting structures that settled in PBEsol, whose conduction band lies too low. So four distorted starting structures were relaxed again at a k-point where that band lies 0.79 eV higher. None gave a settled structure with those electrons localised in the gap. A DX centre isn't ruled out.", "These further numbers aren't settled. A state at a charge of 0 isn't counted, since some of the charge is in a band. If it is counted, then by HSE06's own states, at +1 and 0, (+1/0) lies 0.14 eV inside the conduction band. The energy of so spread an electron depends on the cell. At its one k-point, the perfect crystal's lowest empty level lies 0.51 eV above the conduction-band bottom, and the electron gains up to 0.09 eV by exchange with itself.", "A shallow level's depth isn't the hybrid's own, since the model takes its mass and permittivity from the study in r²SCAN. HSE06 often makes so wide a gap too narrow, by a few tenths of an eV or, in the widest, by over 2 eV, so levels may lie further from one edge or both than is given, and one just inside the true gap may be missed.", "The remaining notes are on the crystal's structure and ground state.", "Learned potentials relaxed some other structures of this formula and put them higher, and DFT didn't calculate them, so one may still be lower."], "on_the_method": {"known_error": "Twenty donors' levels were 0.13 eV from measured ones on average, but the eight deeper than 0.1 eV were 0.3 off and the worst 1.2."}}, "run_times": {"this_property": ["Our DFT code, r²SCAN single point, 2 runs (12 atoms): 12 s (24 k-points) and 26 s (108 k-points) on 4 vCPUs (AMD EPYC).", "Our DFT code, r²SCAN single point with band energies (12 atoms, 24 k-points, bands at 54 k-points): 8 s on 16 vCPUs (AMD EPYC).", "Our DFT code, r²SCAN single point with band energies (12 atoms, 24 k-points, bands at 4 k-points): 13 s on 4 vCPUs (AMD EPYC).", "Our DFT code, HSE06 single point (12 atoms, 45 k-points): 69 s on 16 vCPUs (AMD EPYC).", "Our DFT code, r²SCAN single point with band energies (12 atoms, 54 k-points, bands at 4 k-points): 10 s on 4 vCPUs (AMD EPYC).", "Our DFT code, r²SCAN DFPT Γ-point phonons, permittivity and Born charges with their ground state (12 atoms, 54 k-points, further k-points of its own for the field's response): 37 s on 16 vCPUs (AMD EPYC).", "pydefect, finite-size charge corrections, 10 runs: 2 to 3 s each on 4 vCPUs (AMD EPYC), summing to 24 s.", "Its runs, timed or not, include those on the perfect crystal, and the semilocal search for the defect's structures."]}}